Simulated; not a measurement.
{"formula": "Zr2PdBe2", "space_group": "P4/mbm", "property": "Bader charges", "method": {"name": "r²SCAN, with Bader's analysis of the density", "program": "our DFT code", "known_error": "In our tests on over 100 crystals, our DFT code's and VASP's mean charges of an element differed by 0.01 e in the median, and by about 0.3 e at most, in perchlorates, where our DFT code's match a calculation with all the electrons."}, "notes": ["A Bader charge is not an oxidation state: in a salt it's usually smaller, and in an alloy it also counts how the atoms share the space.", "Our own script averages the atoms' charges, and gives any maximum of the density on a bond between two like atoms of a non-metal or metalloid to those atoms.", "Electrons between the atoms, as in an electride, count as an atom's unless the density has a maximum there."], "caution": "Some of these results are doubtful; see the notes after them.", "structure": {"cell": {"a": 6.423, "c": 3.718}, "sites": [["Zr", "4g", 0.1727, 0.6727, 0], ["Pd", "2b", 0, 0, 0.5], ["Be", "4h", 0.3774, 0.8774, 0.5]], "relaxed_in": "r²SCAN", "starting_structure": "a calculated one from the Open Quantum Materials Database"}, "values": {"mean_charges_e": {"Zr": 1.34, "Pd": -2.17, "Be": null}, "mean_basin_volumes_Å3": {"Zr": 15.1, "Pd": 26.1, "Be": 9.1}, "electrons_outside_the_atoms_per_formula_unit": null}, "ground_state": {"method": "r²SCAN", "program": "our DFT code", "energy_above_hull_meV_per_atom": 0, "magnetic_order": "none"}, "notes_on_the_results": {"notes": ["The density has maxima away from the nuclei, whose 0.53 electrons per formula unit belong to no atom.", "Some are so faint that a small change of the density could remove them. Be has +0.01 e with them and about −0.26 without, so its charge is not settled.", "The basins leave out 3% of the cell, where the density is under 0.001 electrons per bohr³ or belongs to no atom."]}, "run_times": {"this_property": ["Our DFT code, r²SCAN single point with Bader charges (10 atoms, 576 k-points): 54 s on 4 vCPUs (Intel Xeon)."]}}